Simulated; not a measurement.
{"formula": "Y3AlTe", "space_group": "C2/m", "property": "Bader charges", "method": {"name": "r²SCAN+rVV10, with Bader's analysis of the density", "program": "our DFT code", "known_error": "In our tests on over 100 crystals, our DFT code's and VASP's mean charges of an element differed by 0.01 e in the median, and by about 0.3 e at most, in perchlorates, where our DFT code's match a calculation with all the electrons."}, "notes": ["Sites are numbered by element in the order of the structure's list, and are given only where an element's atoms differ by 0.05 e or more.", "A Bader charge is not an oxidation state: in a salt it's usually smaller, and in an alloy it also counts how the atoms share the space.", "Our own script averages the atoms' charges, and gives any maximum of the density on a bond between two like atoms of a non-metal or metalloid to those atoms.", "Electrons between the atoms, as in an electride, count as an atom's unless the density has a maximum there.", "The values leave out spin–orbit coupling."], "caution": "The crystal's structure or ground state is in some doubt; see the notes after the results.", "values": {"mean_charges_e": {"Y": 1.3, "Al": -2.19, "Te": -1.72}, "charges_of_unlike_sites_e": {"Y1": 1.38, "Y2": 1.33, "Y3": 1.21}, "mean_basin_volumes_Å3": {"Y": 21.1, "Al": 36.5, "Te": 43.8}}, "structure": {"cell": {"a": 13.62, "b": 4.364, "c": 11.793, "beta": 124.92}, "sites": [["Y", "4i", 0.0299, 0, 0.1717], ["Y", "4i", 0.2028, 0, 0.6028], ["Y", "4i", 0.2904, 0, 0.1367], ["Al", "4i", 0.3816, 0, 0.938], ["Te", "4i", 0.4375, 0, 0.6168]], "relaxed_in": "r²SCAN+rVV10", "starting_structure": "a calculated one from the Alexandria database"}, "ground_state": {"method": "r²SCAN+rVV10", "program": "our DFT code", "energy_above_hull_meV_per_atom": 105, "magnetic_order": "antiferromagnetic"}, "notes_on_the_results": {"notes": ["The remaining notes are on the crystal's structure and ground state.", "Only some starts reach its moments, and DFT often gives such a metal moments that the real one lacks, so this one's may not be real."]}, "run_times": {"this_property": ["Our DFT code, r²SCAN+rVV10 single point with Bader charges (20 atoms, 168 k-points, spin-polarised): 2.9 min on 16 vCPUs (Intel Xeon)."]}}